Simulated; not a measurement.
{"formula": "HfPd2Ga2", "space_group": "Pmmn", "property": "Bader charges", "method": {"name": "r²SCAN, with Bader's analysis of the density", "program": "our DFT code", "known_error": "In our tests on over 100 crystals, our DFT code's and VASP's mean charges of an element differed by 0.01 e in the median, and by about 0.3 e at most, in perchlorates, where our DFT code's match a calculation with all the electrons."}, "notes": ["Sites are numbered by element in the order of the structure's list, and are given only where an element's atoms differ by 0.05 e or more.", "A Bader charge is not an oxidation state: in a salt it's usually smaller, and in an alloy it also counts how the atoms share the space.", "Our own script averages the atoms' charges, and gives any maximum of the density on a bond between two like atoms of a non-metal or metalloid to those atoms.", "Electrons between the atoms, as in an electride, count as an atom's unless the density has a maximum there.", "The values leave out spin–orbit coupling."], "structure": {"origin_choice": 2, "cell": {"a": 3.109, "b": 4.43, "c": 11.797}, "sites": [["Hf", "2a", 0.25, 0.25, 0.2455], ["Pd", "2a", 0.25, 0.25, 0.646], ["Pd", "2b", 0.25, 0.75, 0.9622], ["Ga", "2a", 0.25, 0.25, 0.8593], ["Ga", "2b", 0.25, 0.75, 0.5338]], "relaxed_in": "r²SCAN", "starting_structure": "a calculated one from the Alexandria database"}, "values": {"mean_charges_e": {"Hf": 1.55, "Pd": -0.88, "Ga": 0.1}, "charges_of_unlike_sites_e": {"Pd1": -1.09, "Pd2": -0.66, "Ga1": 0.03, "Ga2": 0.17}, "mean_basin_volumes_Å3": {"Hf": 14.7, "Pd": 18.6, "Ga": 14.6}}, "ground_state": {"method": "r²SCAN", "program": "our DFT code", "energy_above_hull_meV_per_atom": 103, "magnetic_order": "none"}, "run_times": {"this_property": ["Our DFT code, r²SCAN single point with Bader charges (10 atoms, 528 k-points): 1.8 min on 4 vCPUs (Intel Xeon)."]}}